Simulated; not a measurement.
{"formula": "Al2S3", "space_group": "Cc", "property": "orbital make-up of the electronic states", "method": {"name": "r²SCAN, with Löwdin's projections of the states", "program": "our DFT code", "known_error": "In our tests on 61 crystals, our DFT code and VASP agreed within 0.05 eV on a centre and 1 point on a share nine times in ten, but another choice of orbitals often changes a share by 10 to 60% of itself, and typically moves a centre by 0.1 eV, or by 0.3 for an early metal's d and 0.7 for a metal's p."}, "notes": ["Our DFT code projects the states on free atoms' orbitals, made orthogonal by Löwdin's method, and our own script averages over energy, so counts and shares are approximate.", "A shell's centre is the mean energy of the middle 80% of its filled states, over all its element's atoms, and its marks are the means around their 10% and 90% points. Its count includes its share of the bonds, so a formally empty shell has one too.", "Energies are from the valence-band top, and states are counted down to −17 eV. A shell may have gaps between its marks, so its centre is a mean and needn't be a level. Weight in a distant band can pull a mark far out, and the centre too.", "The shares of the highest filled and the lowest empty state are means over any states that are degenerate with them. Those within 0.3 eV can differ, since a flatter band nearby can outweigh that state.", "The remaining notes are on the crystal's structure and ground state.", "The gap in r²SCAN is typically 20 to 30% too narrow, by our tests."], "caution": "Some of these results are doubtful; see the notes after them.", "values": {"filled_shells": {"Al 3p": {"electrons_per_atom": 1.6, "centre_eV": null, "lower_mark_eV": null, "upper_mark_eV": -2.1}, "S 3p": {"electrons_per_atom": 4.7, "centre_eV": -2.78, "lower_mark_eV": -5.5, "upper_mark_eV": -0.9}}, "shares_within_0.3_eV_of_the_valence_band_top_percent": {"S 3p": 94, "Al 3p": 4, "the rest": 3}, "shares_within_0.3_eV_of_the_conduction_band_bottom_percent": {"Al 3p": 41, "S 3p": 10, "the rest": 49}, "shares_of_the_highest_filled_state_percent": {"S 3p": 94, "Al 3p": 3, "the rest": 3}, "shares_of_the_lowest_empty_state_percent": {"Al 3p": 44, "S 3p": 8, "the rest": 48}}, "structure": {"cell": {"a": 11.287, "b": 6.474, "c": 7.038, "beta": 121.57}, "sites": [["Al", "4a", 0, 0.0671, 0], ["Al", "4a", 0.1579, 0.4034, 0.4863], ["S", "4a", 0.0346, 0.4103, 0.1039], ["S", "4a", 0.1972, 0.0916, 0.6218], ["S", "4a", 0.3637, 0.423, 0.1167]], "relaxed_in": "r²SCAN", "starting_structure": "a calculated one from the Materials Project"}, "ground_state": {"method": "r²SCAN", "program": "our DFT code", "energy_above_hull_meV_per_atom": 0, "magnetic_order": "none"}, "notes_on_the_results": {"notes": ["Part of Al 3p lies far down, among the s bands, which pull its lower mark down to −13.3 eV, and can pull its centre too, which comes out at −6.54 eV, so neither is given as a value.", "The rest of the states lies in shells that aren't named, such as most elements' outer s, or in no orbital, as between the atoms. At the conduction-band bottom it is so large that the named shells are a poor description."]}, "run_times": {"this_property": ["Our DFT code, r²SCAN single point with density of states (10 atoms, 5×5×5 k-mesh, 1,440-point k-mesh for the density of states): 28 s on 16 vCPUs (AMD EPYC)."]}}